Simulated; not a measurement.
{"material": "MgPSe₃ on SnS", "family": "stacked monolayers of unlike semiconductors", "design": {"first": "SnS", "second": "MgPSe3"}, "what": "The band offsets of one monolayer on another. The barrier for an electron is the second sheet's conduction edge less the first's, and for a hole the first's valence edge less the second's. Where a sheet's two faces are of different elements, the one named last faces the other sheet. A polar sheet's free structure may be given either way up. No sheet's stability was tested. Structures are Cartesian, in Å.", "method": "The programs are VASP 6.6.1 (our patched build r9) and our DFT code, both without spin polarisation. Each free sheet is relaxed in r²SCAN+rVV10 in VASP, within its structure type, after a rough relaxation in PBEsol. Its band edges against the vacuum are from HSE06 in VASP, plus a shift by spin–orbit coupling. Its r²SCAN edges, which are given for comparison, are also VASP's, without the coupling. For SnS, the spin–orbit shift is from r²SCAN in VASP. For MgPSe₃, the spin–orbit shift is from r²SCAN in VASP. A slightly strained common cell gives the spacing, the binding and the dipole that joining makes, which is added to the offsets. The stack is relaxed in r²SCAN+rVV10 in VASP, with no dipole correction, and then in our DFT code, with a dipole correction, to forces of 0.03 eV/Å. Its binding and dipole are from single points in r²SCAN+rVV10 in our DFT code, with a dipole correction and without spin–orbit coupling. The common cell stands for a twisted or incommensurate stack, on which the spacing and binding depend. The sheets' mixing of states and screening of each other are left out, as are excitons, and an alloy is one ordered cell. The check against measurements used only VASP, with spin–orbit shifts from r²SCAN, so the steps in our DFT code are untested against measurement.", "check_against_measurements": {"summary": "No barrier for electrons was scored against a measurement in this family. Five between dichalcogenides of Mo, W or Pt were missed by 0.07 eV on average (Baranowski 2017, Li 2021, Catanzaro 2023, Zhao 2024, Zhang 2025). The one that was found for another sheet, from MoS₂ into BN, is converted from two measurements for holes that disagree (Xing 2020, Huberich 2026), and the calculation is 1.3 eV under their mean. The barrier for holes failed its check, mostly through doubtful measurements that it missed by up to 2.8 eV, as from WSe₂ into SnS₂ (Zribi 2019). It was 0.4 to 0.5 eV too small into BN from three dichalcogenides (Ulstrup 2019, Sushko 2020, Magorrian 2022), and 0.4 too large from MoSe₂ into PbI₂ (Xiao 2020). From WS₂ into GaS it is 0.97 eV, against 0.58 for stoichiometric GaS and 0.92 for a sulphur-poor film (Lu 2021). The least change below is a guess from those misses. No binding energy was checked.", "properties": {"barrier for electrons": {"bar": "unchecked", "least_change_taken_as_resolved": "0.6 eV"}}, "failed": {"barrier for holes": "an error in a change of 1.12 eV, against a bar of 0.35 and 1.07 for predicting no change, mostly through three doubtful measurements among nine"}}, "first": {"name": "SnS", "formula": "SnS", "structure_type": "puckered, like black phosphorus", "edges_against_the_facing_vacuum_eV": {"r2SCAN": {"valence": -4.925, "conduction": -3.03}, "HSE06": {"valence": -5.128, "conduction": -2.912}, "HSE06_with_spin_orbit_shift": {"valence": -5.123, "conduction": -2.997}}, "edges_in_this_cell's_zone": ["0.56 Å⁻¹ from Γ", "0.66 Å⁻¹ from Γ"], "gap_eV": 2.126, "least_direct_gap_eV": 2.324, "vacuum_rise_from_far_to_facing_side_eV": -0.0, "before_relaxing": {"symbols": ["Sn", "S", "Sn", "S"], "cell": [[4.026, 0.0, 0.0], [0.0, 4.4408, 0.0], [0.0, 0.0, 16.5864]], "positions": [[0.0, 0.177632, 9.5864], [2.013, 2.042768, 9.5864], [2.013, 2.398032, 7.0], [0.0, -0.177632, 7.0]]}, "relaxed": {"symbols": ["Sn", "S", "Sn", "S"], "cell": [[3.966142, 0.0, 0.0], [0.0, 4.347258, 0.0], [0.0, 0.0, 16.953471]], "positions": [[0.0, 0.215361, 9.953471], [1.983071, 1.958268, 9.53263], [1.983071, 2.38899, 7.0], [0.0, 4.131897, 7.420841]]}}, "second": {"name": "MgPSe3", "formula": "MgPSe3", "structure_type": "a honeycomb of cations around pairs of P, like FePS₃", "edges_against_the_facing_vacuum_eV": {"r2SCAN": {"valence": -6.243, "conduction": -3.747}, "HSE06": {"valence": -6.587, "conduction": -3.539}, "HSE06_with_spin_orbit_shift": {"valence": -6.573, "conduction": -3.535}}, "edges_in_this_cell's_zone": ["K", "K"], "gap_eV": 3.039, "least_direct_gap_eV": 3.039, "vacuum_rise_from_far_to_facing_side_eV": -0.0, "before_relaxing": {"symbols": ["Mg", "Mg", "Se", "Se", "Se", "Se", "Se", "Se", "P", "P"], "cell": [[6.404, 0.0, 0.0], [-3.202, 5.546027, 0.0], [0.0, 0.0, 17.430287]], "positions": [[0.0, 0.0, 8.74005], [3.202, 1.848676, 8.690238], [1.034246, 1.860877, 7.0], [-1.07331, 1.883431, 10.430287], [-2.107556, 3.719905, 7.0], [-1.034246, 5.533825, 10.430287], [1.07331, 5.511272, 7.0], [2.107556, 3.674797, 10.430287], [0.0, 3.697351, 7.608513], [0.0, 3.697351, 9.821775]]}, "relaxed": {"symbols": ["Mg", "Mg", "Se", "Se", "Se", "Se", "Se", "Se", "P", "P"], "cell": [[6.390194, -0.0, 0.0], [-3.195097, 5.53407, 0.0], [0.0, 0.0, 17.432024]], "positions": [[0.0, 0.0, 8.762135], [3.195097, 1.84469, 8.66989], [1.029954, 1.853547, 7.0], [5.315292, 1.879497, 10.432025], [-2.104855, 3.715331, 7.0], [2.165143, -0.008857, 10.432025], [1.074901, 5.499263, 7.0], [2.104855, 3.663429, 10.432025], [0.0, 3.68938, 7.608555], [0.0, 3.68938, 9.82347]]}}, "alignment": "type II, with electrons in MgPSe₃ and holes in SnS, 1.52 eV apart", "barriers_from_first_into_second_eV": {"electron": -0.61, "hole": 1.522}, "stack": {"principal_strains": [[0.031, -0.0166], [0.0175, -0.0283]], "spacing_A": 3.425, "rigid_binding_meV_per_A2": 15.0, "rise_of_second_sheet_by_the_dipole_eV": -0.072, "before_relaxing": {"symbols": ["Sn", "S", "Sn", "S", "Sn", "S", "Sn", "S", "Sn", "S", "Sn", "S", "Sn", "S", "Sn", "S", "Sn", "S", "Sn", "S", "Sn", "S", "Sn", "S", "Sn", "S", "Sn", "S", "Sn", "S", "Sn", "S", "Sn", "S", "Sn", "S", "Sn", "S", "Sn", "S", "Sn", "S", "Sn", "S", "Sn", "S", "Sn", "S", "Mg", "Mg", "Se", "Se", "Se", "Se", "Se", "Se", "P", "P", "Mg", "Mg", "Se", "Se", "Se", "Se", "Se", "Se", "P", "P", "Mg", "Mg", "Se", "Se", "Se", "Se", "Se", "Se", "P", "P", "Mg", "Mg", "Se", "Se", "Se", "Se", "Se", "Se", "P", "P", "Mg", "Mg", "Se", "Se", "Se", "Se", "Se", "Se", "P", "P", "Mg", "Mg", "Se", "Se", "Se", "Se", "Se", "Se", "P", "P"], "cell": [[12.911742, 0.0, 0.0], [-3.776815, 16.246485, 0.0], [0.0, 0.0, 24.201496]], "positions": [[0.608538, 12.184863, 9.953471], [2.26818, 10.154053, 9.53263], [2.694608, 10.154053, 7.0], [4.486024, 12.184863, 7.420841], [4.912452, 12.184863, 9.953471], [6.572094, 10.154053, 9.53263], [6.998522, 10.154053, 7.0], [8.789939, 12.184863, 7.420841], [9.216366, 12.184863, 9.953471], [-2.035734, 10.154053, 9.53263], [-1.609307, 10.154053, 7.0], [0.18211, 12.184863, 7.420841], [0.476763, 8.123242, 9.953471], [2.136405, 6.092432, 9.53263], [2.562833, 6.092432, 7.0], [4.35425, 8.123242, 7.420841], [4.780677, 8.123242, 9.953471], [6.440319, 6.092432, 9.53263], [6.866747, 6.092432, 7.0], [8.658164, 8.123242, 7.420841], [9.084591, 8.123242, 9.953471], [10.744234, 6.092432, 9.53263], [11.170661, 6.092432, 7.0], [0.050336, 8.123242, 7.420841], [0.344988, 4.061621, 9.953471], [2.004631, 2.030811, 9.53263], [2.431058, 2.030811, 7.0], [4.222475, 4.061621, 7.420841], [4.648903, 4.061621, 9.953471], [6.308545, 2.030811, 9.53263], [6.734972, 2.030811, 7.0], [8.526389, 4.061621, 7.420841], [8.952817, 4.061621, 9.953471], [10.612459, 2.030811, 9.53263], [11.038886, 2.030811, 7.0], [-0.081439, 4.061621, 7.420841], [0.213214, 0.0, 9.953471], [-1.903959, 14.215674, 9.53263], [-1.477532, 14.215674, 7.0], [4.0907, 0.0, 7.420841], [4.517128, 0.0, 9.953471], [2.399955, 14.215674, 9.53263], [2.826382, 14.215674, 7.0], [8.394615, 0.0, 7.420841], [8.821042, 0.0, 9.953471], [6.703869, 14.215674, 9.53263], [7.130296, 14.215674, 7.0], [12.698529, 0.0, 7.420841], [6.399951, 11.00099, 15.439361], [3.233002, 9.195825, 15.531606], [5.420691, 9.187158, 17.201496], [1.092167, 9.161764, 13.769471], [8.649271, 7.365265, 17.201496], [4.212263, 11.009657, 13.769471], [5.495812, 5.619556, 17.201496], [4.394578, 7.416055, 13.769471], [6.521925, 7.39066, 16.592941], [6.521925, 7.39066, 14.378026], [9.810847, 5.585495, 15.439361], [6.643898, 3.78033, 15.531606], [8.831587, 3.771663, 17.201496], [4.503063, 3.746269, 13.769471], [12.060166, 1.94977, 17.201496], [7.623158, 5.594162, 13.769471], [8.906707, 0.204061, 17.201496], [7.805474, 2.00056, 13.769471], [9.93282, 1.975165, 16.592941], [9.93282, 1.975165, 14.378026], [-0.05592, 11.00099, 15.439361], [9.688874, 9.195825, 15.531606], [-1.03518, 9.187158, 17.201496], [7.548038, 9.161764, 13.769471], [2.1934, 7.365265, 17.201496], [10.668134, 11.009657, 13.769471], [11.951683, 5.619556, 17.201496], [10.85045, 7.416055, 13.769471], [0.066053, 7.39066, 16.592941], [0.066053, 7.39066, 14.378026], [3.354976, 5.585495, 15.439361], [0.188027, 3.78033, 15.531606], [2.375715, 3.771663, 17.201496], [10.958934, 3.746269, 13.769471], [5.604295, 1.94977, 17.201496], [1.167287, 5.594162, 13.769471], [2.450836, 0.204061, 17.201496], [1.349603, 2.00056, 13.769471], [3.476949, 1.975165, 16.592941], [3.476949, 1.975165, 14.378026], [6.765871, 0.17, 15.439361], [-0.177893, 14.61132, 15.531606], [2.009796, 14.602652, 17.201496], [-2.318728, 14.577258, 13.769471], [5.238375, 12.78076, 17.201496], [4.578182, 0.178667, 13.769471], [2.084916, 11.035051, 17.201496], [0.983683, 12.83155, 13.769471], [3.111029, 12.806155, 16.592941], [3.111029, 12.806155, 14.378026], [0.31, 0.17, 15.439361], [6.277978, 14.61132, 15.531606], [8.465667, 14.602652, 17.201496], [4.137143, 14.577258, 13.769471], [-1.217496, 12.78076, 17.201496], [11.034054, 0.178667, 13.769471], [8.540788, 11.035051, 17.201496], [7.439554, 12.83155, 13.769471], [9.5669, 12.806155, 16.592941], [9.5669, 12.806155, 14.378026]]}, "relaxed": {"symbols": ["Sn", "S", "Sn", "S", "Sn", "S", "Sn", "S", "Sn", "S", "Sn", "S", "Sn", "S", "Sn", "S", "Sn", "S", "Sn", "S", "Sn", "S", "Sn", "S", "Sn", "S", "Sn", "S", "Sn", "S", "Sn", "S", "Sn", "S", "Sn", "S", "Sn", "S", "Sn", "S", "Sn", "S", "Sn", "S", "Sn", "S", "Sn", "S", "Mg", "Mg", "Se", "Se", "Se", "Se", "Se", "Se", "P", "P", "Mg", "Mg", "Se", "Se", "Se", "Se", "Se", "Se", "P", "P", "Mg", "Mg", "Se", "Se", "Se", "Se", "Se", "Se", "P", "P", "Mg", "Mg", "Se", "Se", "Se", "Se", "Se", "Se", "P", "P", "Mg", "Mg", "Se", "Se", "Se", "Se", "Se", "Se", "P", "P", "Mg", "Mg", "Se", "Se", "Se", "Se", "Se", "Se", "P", "P"], "cell": [[12.911742, 0.0, 0.0], [-3.776815, 16.246485, 0.0], [0.0, 0.0, 23.94558]], "positions": [[1.170737, 12.032806, 9.966603], [2.864033, 9.94453, 9.64743], [3.259807, 10.043671, 7.108064], [5.066066, 12.01383, 7.46521], [5.48135, 12.12333, 10.000416], [7.175626, 10.03725, 9.597522], [7.586139, 10.094193, 7.069713], [9.382005, 12.059644, 7.456601], [9.749581, 12.110305, 9.99881], [-1.497599, 9.996123, 9.707561], [-1.08669, 10.030334, 7.159845], [0.731726, 11.99812, 7.447688], [1.047396, 7.989589, 10.020877], [2.752244, 5.921754, 9.684601], [3.118801, 5.990123, 7.134165], [4.936517, 7.961699, 7.435699], [5.384784, 8.060361, 9.95564], [7.04642, 5.962436, 9.542604], [7.46086, 6.009918, 7.020261], [9.247329, 7.97838, 7.441981], [9.575069, 8.027436, 9.996875], [11.264196, 5.921655, 9.715604], [11.708457, 5.976927, 7.180705], [0.601546, 7.943448, 7.500519], [0.93589, 3.964381, 10.068181], [2.630639, 1.878808, 9.720043], [2.983321, 1.927766, 7.162503], [4.798026, 3.903829, 7.436998], [5.259288, 3.985606, 9.952746], [6.889459, 1.860013, 9.571095], [7.30316, 1.925847, 7.042546], [9.097699, 3.896481, 7.430525], [9.42479, 3.967768, 9.987859], [11.136608, 1.876726, 9.703578], [11.59324, 1.945173, 7.174173], [0.490841, 3.895474, 7.545902], [0.792017, -0.083627, 10.05073], [-1.306951, 14.065081, 9.694834], [-0.93285, 14.107182, 7.144703], [0.885288, 16.077343, 7.447308], [5.110565, -0.137467, 9.963382], [2.986611, 14.002005, 9.599558], [3.395695, 14.094863, 7.068924], [5.178953, 16.075658, 7.445496], [9.317274, -0.081835, 9.995159], [7.265185, 14.09616, 9.653582], [7.703005, 14.16238, 7.124865], [9.511577, 16.109586, 7.518877], [5.934572, 11.100491, 15.108866], [2.776791, 9.297759, 15.170093], [4.96412, 9.272183, 16.847228], [0.634464, 9.362948, 13.480477], [8.175902, 7.478288, 16.83183], [3.733005, 11.118938, 13.411473], [5.060727, 5.648269, 16.844272], [3.930569, 7.477286, 13.432133], [6.064857, 7.478885, 16.223641], [6.057997, 7.492259, 14.001649], [9.3562, 5.684541, 15.101799], [6.189272, 3.874486, 15.091705], [8.358912, 3.858902, 16.811718], [3.999498, 3.917438, 13.434937], [11.577196, 2.077158, 16.868392], [7.170342, 5.70634, 13.366617], [8.448188, 0.246777, 16.813691], [7.407156, 2.07311, 13.350043], [9.480678, 2.070006, 16.218154], [9.513498, 2.078121, 13.996798], [-0.512316, 11.119586, 15.213089], [9.227479, 9.289572, 15.149523], [-1.51691, 9.272183, 16.900747], [7.080134, 9.319447, 13.387052], [1.714317, 7.504798, 16.90279], [-2.65186, 11.098239, 13.467997], [-1.424348, 5.660671, 16.858659], [10.436144, 7.504057, 13.416068], [-0.394639, 7.494155, 16.282065], [-0.37441, 7.516627, 14.062791], [2.891185, 5.698588, 15.18147], [-0.245318, 3.884332, 15.169436], [1.904425, 3.868856, 16.901488], [10.56239, 3.905605, 13.419472], [5.137692, 2.087915, 16.843], [0.739589, 5.734086, 13.432397], [1.996161, 0.254203, 16.902673], [0.893075, 2.064672, 13.44794], [3.012774, 2.080993, 16.275194], [3.000182, 2.085829, 14.056545], [6.313758, 0.283761, 15.098647], [-0.624211, 14.722916, 15.208507], [1.57325, 14.71869, 16.873342], [-2.748201, 14.716292, 13.452228], [4.782039, 12.914201, 16.83825], [4.104325, 0.297503, 13.437161], [1.648024, 11.096147, 16.891729], [0.522265, 12.940635, 13.47605], [2.664105, 12.917816, 16.256128], [2.648261, 12.921396, 14.034434], [-0.135137, 0.263789, 15.170971], [5.824477, 14.704481, 15.101367], [7.97777, 14.683583, 16.856189], [3.675732, 14.734289, 13.381142], [-1.713612, 12.915225, 16.912634], [10.639903, 0.285098, 13.410076], [8.063364, 11.067453, 16.858494], [7.030419, 12.884982, 13.387018], [9.097297, 12.8925, 16.265331], [9.130547, 12.892809, 14.046144]]}}, "run_times": ["relaxation in r²SCAN+rVV10, in our DFT code (108 atoms): 407 s on 16 vCPUs (Intel Xeon).", "single point in r²SCAN+rVV10, in our DFT code, 3 runs (48 to 108 atoms): 28 to 77 s each on 16 vCPUs (AMD EPYC)."]}